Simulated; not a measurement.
{"material": "amorphous Al₅₆Zr₃₉Ta₅ oxide", "nominal_atomic_percent": {"Al": 20.4, "O": 63.57, "Ta": 1.82, "Zr": 14.21}, "how_its_cells_were_made": "The learned potential PET-MAD-S 1.6 cooled 6 melts of about 99 atoms (starting temperature 3200 to 4200 K) at 69 to 91 K/ps, with its pressure corrected to DFT's, to 45% of their starting temperature, and then to 300 K in a few ps. VASP, in r²SCAN+rVV10 without spin, then relaxed each glass's atoms and volume at 0 K. Springs kept the hot anions from pairing. So fast a quench leaves more disorder than a real glass has, and the composition may really crystallise or unmix.", "cell": "Number 6 of 6. One cell's values scatter about the glass's.", "atoms_in_the_cell": {"Al": 20, "O": 63, "Ta": 2, "Zr": 14}, "structure": {"method": "A learned potential's quench, last relaxed in r²SCAN+rVV10 by our DFT code.", "cubic_cell_side_angstrom": 10.506, "positions_angstrom": {"Al": [[8.77, 5.94, 8.15], [4.26, 7.8, 9.04], [3.98, 9.88, 1.69], [7.73, 8.81, 9.01], [2.96, 0.06, 8.58], [8.31, 8.27, 5.81], [8.92, 7.78, 2.69], [5.86, 0.93, 4.03], [4.35, 6.51, 2.07], [2.55, 2.78, 2.32], [10.03, 6.54, 0.01], [0.27, 3.06, 6.42], [1.14, 0.45, 2.03], [0.53, 9.06, 4.3], [0.17, 9.59, 10.05], [7.54, 3.35, 9.72], [5.87, 8.52, 3.65], [2.47, 7.98, 0.47], [3.51, 6.96, 5.79], [2.54, 4.48, 5.1]], "O": [[6.68, 4.56, 5.82], [2.17, 9.63, 1.47], [2.57, 6.59, 1.77], [4.89, 10.31, 8.16], [2.98, 6.68, 9.68], [4.65, 7.96, 4.82], [7.31, 10.16, 10.14], [3.06, 9.06, 9.48], [8.7, 1.03, 6.27], [0.21, 5.21, 1.06], [4.51, 7.65, 7.29], [9.2, 3.01, 10.42], [8.74, 6.6, 1.42], [7.36, 8.81, 7.3], [6.96, 2.02, 0.9], [9.84, 5.04, 3.54], [8.41, 7.14, 9.51], [10.39, 5.81, 8.87], [6.05, 7.18, 2.53], [6.28, 2.19, 5.41], [0.69, 1.64, 5.44], [7.27, 1.95, 8.57], [2.08, 0.09, 7.01], [2.55, 1.17, 3.1], [3.5, 1.76, 8.87], [1.7, 3.76, 9.57], [8.25, 7.27, 4.23], [2.11, 7.03, 6.94], [7.97, 4.38, 8.27], [0.59, 7.97, 0.08], [7.42, 4.67, 0.48], [9.23, 3.51, 5.63], [1.34, 2.07, 1.22], [2.23, 6.25, 4.57], [4.48, 0.6, 0.58], [4.69, 0.28, 5.34], [9.92, 9.18, 5.71], [10.13, 0.24, 0.76], [9.4, 2.35, 2.55], [6.01, 7.87, 9.56], [3.54, 2.89, 5.2], [5.23, 2.44, 3.2], [1.15, 0.33, 9.24], [4.13, 5.21, 5.66], [4.72, 4.94, 3.15], [10.39, 2.2, 7.89], [10.46, 10.5, 3.35], [1.42, 4.32, 6.49], [5.25, 10.04, 2.95], [3.74, 4.65, 8.23], [0.12, 7.79, 3.17], [9.52, 9.52, 8.7], [6.92, 9.17, 4.94], [1.91, 3.98, 3.43], [2.15, 9.46, 4.61], [5.14, 5.61, 0.72], [5.58, 3.23, 9.87], [3.65, 3.44, 1.11], [8.03, 9.07, 1.98], [7.58, 0.81, 3.48], [7.32, 4.35, 3.13], [4.21, 8.19, 1.18], [8.68, 6.56, 6.53]], "Ta": [[5.2, 3.86, 4.72], [3.64, 3.46, 9.59]], "Zr": [[5.72, 3.7, 1.6], [8.19, 0.49, 1.49], [9.04, 4.2, 1.79], [5.47, 9.21, 6.47], [7.61, 2.75, 6.8], [5.75, 0.93, 9.68], [9.34, 1.42, 4.31], [2.75, 0.75, 5.12], [0.44, 2.27, 9.93], [1.15, 5.9, 2.95], [1.89, 5.69, 8.24], [8.29, 5.31, 4.77], [6.76, 6.78, 0.6], [10.47, 0.17, 7.24]]}}, "density": {"method": "The volume that VASP's r²SCAN+rVV10 gave after the learned potential's quench.", "known_error": "It was 4% from the measured density (root mean square) in 45 oxide glasses and dense films.", "g_per_cm3": 4.56}, "thermal_conductivity": {"method": "Calculated by the harmonic theory of Allen and Feldman, in r²SCAN+rVV10 without spin, by our plane-wave PAW DFT code. That relaxed the cell's atoms again at its volume, to 0.003 eV/Å, and found its force constants by perturbation theory, at 500 eV and Γ. They were interpolated to 4×4×4 wavevectors, with the long-ranged forces of the Born charges. A mode's diffusivity sums its couplings to the others by the heat flux, and we gave that sum's delta function a Gaussian's standard deviation of 1.4 meV, which is four spacings of the lower half of the modes. The modes have Bose–Einstein statistics, and the structure is frozen at every temperature. Anharmonicity, the long free paths of sound waves, any electrons' heat and a film's interfaces are left out.", "known_error": "It usually reads low, and it failed its check on films. For about 55 bulk oxide glasses at room temperature, it gave a median 0.8 of the measured value, and 0.65 to 1.1 for eight in ten. About a quarter of those were measured as diffusivities, which we multiplied by our own heat capacities. For 19 oxide and nitride films the median was 0.8 too, but that range was 0.5 to 1.6, and it predicted the changes between one laboratory's films no better than assuming none. In–Zn and In–Ga–Zn oxides read 0.45 to 0.75, and no oxide of Hf or Zr could be checked. Other temperatures are nearly unchecked, and the cold values can be much lower still, as Si₃N₄'s was at 100 K.", "at_300_k_w_per_m_k": 1.05, "along_x_y_and_z_at_300_k_w_per_m_k": [1.09, 0.953, 1.1], "by_temperature_w_per_m_k": {"100 K": 0.444, "150 K": 0.664, "200 K": 0.832, "250 K": 0.956, "300 K": 1.05, "400 K": 1.16, "500 K": 1.23, "600 K": 1.27}}, "dielectric_response": {"method": "Perturbation theory in r²SCAN+rVV10 by our DFT code, on a shifted 2×2×2 mesh, with the ions' part from the harmonic modes at Γ. One soft mode can dominate that part in a cell.", "known_error": "These weren't themselves checked against measurements. In 356 oxide cells both constants were a median 2% above those of a method in VASP, whose static constant erred by about 25% against measured oxides. That one was 1.6 to 1.8 times too high for five of nine films with much La or Zr, and only 0.4 to 0.6 of the four highest measured constants, those of Nb₂O₅, SrTa₂O₆, LaLuO₃ and a bismuth borate.", "electronic_dielectric_constant": 3.68, "static_dielectric_constant": 13.1, "mean_born_charges_e": {"Al": 3.0, "O": -2.18, "Ta": 5.22, "Zr": 4.77}}, "run_times": ["r²SCAN+rVV10 relaxation, perturbation theory with a field and Allen–Feldman sums in our DFT code (99 atoms): 387 s on 16 vCPUs (AMD EPYC)."]}